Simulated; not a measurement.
{"material": "P6₃/mmc Er(10-11) on Im-3m Nb(110)", "family": "joints between two conductors", "design": {"substrate": "Nb", "film": "Er", "fit": 1}, "method": "One abrupt interface between two stoichiometric slabs in vacuum, at 0 K, with the film strained to the substrate. Indices are on the axes of each space group's standard setting. Each crystal was relaxed beforehand in r²SCAN+rVV10 in VASP. The learned potential PET-MAD ranked its faces and endings, and with D3 chose the arrangement, and but for magnetic metals and some other magnets set the film's thinning and inner displacements and each slab's far face, which DFT holds as they are. r²SCAN+rVV10 in our DFT code (PAW, 480 eV, dipole correction) relaxed up to 6 Å on each side of the interface, and the same atoms of each slab alone, for up to three pairs of endings. The values are those of the pair with the highest work of separation less the cost of its two cuts, which is the potential's less what the bare slabs gain in DFT.", "check_against_measurements": {"summary": "The works were compared with published values for 30 pairs. The 6 pairs of solid elements, whose values rest on estimated surface energies, were 0.27 J/m² off (root mean square), but the 24 of a metal on a carbide, nitride or boride, mostly measured as liquid drops and then raised by 28% (the median by which the solid metals' calculated surface energies exceed their liquids' measured surface tensions), were 1.3 J/m² too high on average, and their differences hardly beat predicting none (1.15 against 1.26 J/m²). The work functions of 41 faces, nearly all of elements, were 0.31 eV off, and 0.11 eV too low on average. Works between other compounds, and the distance, are unchecked. About a fifth of the library was added after this comparison: most of its magnets, ordered alloys and semimetals, every crystal of over 24 atoms, and those with Pr, Nd or a noble gas.", "properties": {"work of separation": {"bar": "missed, with an error in a change of 1.18 J/m², against a bar of 0.45 and 1.44 for predicting no change", "least_change_taken_as_resolved": "1.45 J/m²"}, "contact potential": {"bar": "missed, with an error in a change of 0.41 eV, against a bar of 0.30 and 0.82 for predicting no change", "least_change_taken_as_resolved": "0.45 eV"}}}, "known_limit": "Where our DFT code holds a lanthanide's 4f shell in the core, it uses pslibrary's PAW files with an added f projector. That projector was set by agreement with VASP, so a repeat in VASP isn't wholly independent.", "warnings": ["The 4f electrons of Er are held in the core, as for a trivalent atom, by pslibrary's PAW files with an added f projector that was set by agreement with VASP.", "Nothing tests how far the two crystals would react in time, or whether this interface could be grown. Other faces, endings or oxygen contents can give very different values."], "substrate": {"formula": "Nb", "space_group": "Im-3m", "lattice_lengths_A": [3.294, 3.294, 3.294], "face": "(110)", "cells_in_the_ending": 1, "outer_planes_before_relaxing": "Nb, Nb at 2.3 Å", "bare_work_function_eV": 4.69}, "film": {"formula": "Er", "space_group": "P6_3/mmc", "lattice_lengths_A": [3.568, 3.568, 5.516], "face": "(10-11)", "cells_in_the_ending": 1, "outer_planes_before_relaxing": "Er, Er at 0.4 Å, Er at 2.7 Å", "note": "The lattice lengths are the unstrained crystal's, and the bare levels the strained film's.", "bare_work_function_eV": 3.3}, "fit": "2 cells of Er(10-11) on 6 of Nb(110), with [2-1-1-3] along [001], in 46.0 Å² and 50 atoms; the film is strained by +3.3% and −1.2% in the plane and −0.7% along its normal", "values": {"work_of_separation_J_per_m2": 2.93, "shortest_distance_across_A": 2.93, "contact_potential_eV": -1.39}, "standard_errors": {}, "definitions": {"work_of_separation_J_per_m2": "The energy to part the interface into two relaxed slabs, with the film still strained.", "shortest_distance_across_A": "The shortest distance between an atom of the substrate and one of the film.", "contact_potential_eV": "The film's work function less the substrate's, on the bare faces that join."}, "search": ["the learned potential PET-MAD, with D3's dispersion, relaxed 32 placings, and has a work of separation of 2.89 J/m² for this one", "Er ends, before relaxing and in one cell of its face, in Er, Er at 0.4 Å, Er at 2.7 Å", "the potential has no spin, and was given Y in place of Er"], "other_endings": [], "bonding": "shortest distance across 2.93 Å (Er–Nb, the film's atom first); contacts within 1.17 times their covalent radii and 0.7 Å of both atoms' shortest: Er–Nb 28.2 per nm² at 2.93–3.67 Å", "structure": {"cell_A": [[-3.804, -5.379, 0.0], [4.755, -5.379, 0.0], [0.0, 0.0, 38.4]], "symbols": "Nb Nb Nb Nb Nb Nb Nb Nb Nb Nb Nb Nb Nb Nb Nb Nb Nb Nb Nb Nb Nb Nb Nb Nb Nb Nb Nb Nb Nb Nb Er Er Er Er Er Er Er Er Er Er Er Er Er Er Er Er Er Er Er Er", "substrate_atoms": 30, "positions_from_the_learned_potential_A": [[-0.0, -8.07, 7.6], [0.95, -6.73, 9.83], [-0.0, -8.07, 12.17], [0.95, -6.72, 14.53], [-0.02, -8.14, 16.81], [-0.95, -5.38, 7.6], [-0.0, -4.04, 9.83], [-0.95, -5.38, 12.17], [0.0, -4.04, 14.52], [-0.88, -5.43, 16.91], [-1.9, -2.69, 7.6], [3.8, -6.73, 9.83], [-1.9, -2.69, 12.17], [3.8, -6.72, 14.5], [2.84, -8.04, 16.86], [1.9, -5.38, 7.6], [2.85, -4.04, 9.83], [1.9, -5.38, 12.17], [2.85, -4.02, 14.5], [1.9, -5.41, 16.83], [0.95, -2.69, 7.6], [-1.9, -6.73, 9.83], [0.95, -2.69, 12.17], [-1.89, -6.72, 14.51], [0.88, -2.63, 16.74], [-0.0, -0.0, 7.6], [1.9, -9.42, 9.83], [0.0, 0.0, 12.17], [-2.83, -4.03, 14.51], [1.03, -10.64, 16.73], [1.5, -8.49, 30.8], [2.57, -5.21, 30.37], [-3.24, -5.37, 28.17], [2.61, -7.51, 27.7], [2.94, -4.98, 25.35], [-2.15, -4.45, 24.9], [2.94, -7.29, 22.55], [0.25, -9.42, 22.17], [-1.82, -4.18, 19.69], [-0.69, -0.98, 19.37], [-0.87, -5.8, 30.8], [0.19, -2.52, 30.37], [-0.86, -8.06, 28.17], [0.24, -4.82, 27.7], [0.56, -2.29, 25.35], [0.23, -7.14, 24.9], [0.57, -4.6, 22.54], [-2.13, -6.73, 22.17], [0.66, -6.86, 19.62], [1.76, -3.65, 19.41]], "relaxed_positions_A": [[-0.0, -8.07, 7.6], [0.95, -6.73, 9.83], [0.0, -8.07, 12.17], [0.95, -6.72, 14.52], [0.0, -8.11, 16.78], [-0.95, -5.38, 7.6], [-0.0, -4.04, 9.83], [-0.95, -5.38, 12.17], [-0.0, -4.04, 14.5], [-0.89, -5.43, 16.86], [-1.9, -2.69, 7.6], [3.8, -6.73, 9.83], [-1.9, -2.69, 12.17], [3.8, -6.73, 14.5], [2.86, -8.04, 16.87], [1.9, -5.38, 7.6], [2.85, -4.04, 9.83], [1.9, -5.38, 12.17], [2.83, -4.02, 14.51], [1.88, -5.42, 16.83], [0.95, -2.69, 7.6], [-1.9, -6.73, 9.83], [0.95, -2.69, 12.17], [-1.89, -6.72, 14.5], [0.9, -2.63, 16.71], [-0.0, -0.0, 7.6], [1.9, -9.42, 9.83], [0.0, 0.0, 12.17], [-2.83, -4.04, 14.52], [0.96, -10.68, 16.71], [1.54, -8.46, 30.53], [2.6, -5.18, 30.1], [-3.21, -5.34, 27.91], [2.65, -7.48, 27.43], [2.97, -4.95, 25.08], [-2.12, -4.42, 24.63], [2.94, -7.29, 22.4], [0.26, -9.42, 22.01], [-1.83, -4.19, 19.62], [-0.73, -0.97, 19.35], [-0.84, -5.77, 30.53], [0.22, -2.49, 30.1], [-0.83, -8.03, 27.91], [0.27, -4.79, 27.43], [0.59, -2.26, 25.08], [0.26, -7.11, 24.63], [0.56, -4.59, 22.39], [-2.12, -6.73, 22.02], [0.67, -6.9, 19.59], [1.69, -3.67, 19.33]], "largest_force_eV_per_A": 0.03}, "run_times": ["structure search with the learned potential PET-MAD and D3 (50 atoms): 95 s on 16 vCPUs (AMD EPYC).", "r²SCAN+rVV10 relaxation of a slab in our DFT code, 3 runs (20 to 50 atoms): 15 to 114 s each on 16 vCPUs (AMD EPYC).", "r²SCAN+rVV10 single point of a slab in our DFT code, 3 runs (20 to 50 atoms): 16 to 177 s each on 16 vCPUs (AMD EPYC)."]}